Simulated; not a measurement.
{"formula": "ScSbO3", "space_group": "R3m", "property": "dielectric response", "method": {"name": "r²SCAN perturbation theory, at 0 K", "program": "dft", "known_error": "In our tests against measurements, in r²SCAN, electronic permittivities under 5, in transition metals' compounds, were typically 10% off (4 crystals), and static ones under 20 were 4% off (85, mostly measured at room temperature)."}, "notes": ["The indices and the reflectance, at normal incidence, hold well below the gap and above the vibrations, and the polarisability is by Clausius and Mossotti's relation. A single permittivity is a mean over directions, and the single index and the reflectance follow from the mean electronic permittivity. The principal indices are listed lowest first, and the birefringence is their spread.", "Tensors have x along a and y in the plane of a and b, and a Born tensor is that of the atom at its site's listed position, with a row for each direction of the field.", "The listed frequencies are harmonic, at Γ and transverse, with each degenerate set given once. Stability away from Γ wasn't calculated.", "The static permittivity is for a cell that keeps its shape, so it leaves out any part from a piezoelectric strain.", "The values leave out spin–orbit coupling.", "The remaining notes are on the crystal's structure and ground state.", "The gap in r²SCAN is typically 20 to 30% too narrow, by our tests."], "caution": "Some of these results are doubtful; see the notes after them.", "structure": {"cell": {"a": 5.857, "c": 7.466}, "sites": [["Sc", "3a", 0, 0, 0], ["Sb", "3a", 0, 0, 0.3939], ["O", "9b", 0.182, 0.818, 0.8879]], "relaxed_in": "r²SCAN", "starting_structure": "a calculated one from the Alexandria database"}, "values": {"static_permittivity": 11.6, "electronic_permittivity": 4.36, "ionic_permittivity": 7.27, "refractive_index": 2.09, "principal_refractive_indices": [2.009, 2.127, 2.127], "birefringence": 0.118, "reflectance_below_the_gap": 0.124, "electronic_polarisability_Å3_per_formula_unit": 9.33, "static_permittivity_tensor": [[13.1, 0, 0], [0, 13.1, 0], [0, 0, 8.65]], "electronic_permittivity_tensor": [[4.52, 0, 0], [0, 4.52, 0], [0, 0, 4.04]], "born_charges_e": [{"site": "Sc", "mean": 3.96, "tensor": [[4.2, 0, 0], [0, 4.2, 0], [0, 0, 3.47]]}, {"site": "Sb", "mean": 3.18, "tensor": [[3.31, 0, 0], [0, 3.31, 0], [0, 0, 2.92]]}, {"site": "O", "mean": -2.38, "tensor": [[-3.0, 0.87, 0.01], [0.87, -2.0, -0.01], [0.23, -0.13, -2.13]]}], "infrared_active_frequencies_cm-1": [197, 270, 295, 429, 448, 523, 669], "permittivity_that_each_adds": [0.47, 0.16, 3.41, 1.38, 0.03, 1.82, 0.0], "other_optical_frequencies_cm-1": [191], "highest_polar_longitudinal_frequency_cm-1": 705}, "ground_state": {"method": "r²SCAN", "program": "dft", "energy_above_hull_meV_per_atom": 67, "magnetic_order": "none"}, "notes_on_the_results": {"notes": ["The k-mesh may be coarse for the vibrations. It wasn't refined further, since a small error in their forces would change the static permittivity by under 4%.", "Of the 7.27 that the ions add to the mean permittivity, 3.41 comes from the vibration at 295 cm⁻¹ (kinetic energy 61% O and 39% Sc), 1.82 from that at 523 cm⁻¹ (93% O) and 1.38 from that at 429 cm⁻¹ (78% O and 13% Sb). The lowest vibration that adds 0.1 or more is at 197 cm⁻¹ (36% Sb, 33% O and 31% Sc), and adds 0.47. The polar vibrations' mean frequency, weighted by what each adds and taken over inverse squares, is 328 cm⁻¹.", "The lowest optical vibration's kinetic energy is 100% O, and the highest one's 97% O."]}, "run_times": {"this_property": ["r²SCAN DFPT Γ-point phonons, permittivity and Born charges with their ground state (5 atoms, 112 k-points, further k-points of its own for the field's response): 30 s on 4 vCPUs (Intel Xeon)."]}}